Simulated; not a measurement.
{"formula": "BeO", "crystal": "BeO", "space_group": "P6_3mc", "property": "how much a point defect lowers the lattice thermal conductivity", "of": {"defect": "Ga on Be's site", "site": "2b (0.3333, 0.6667, 0.0001)", "charge": -1, "unpaired_electrons": 0, "guest's_distance_from_that_site_in_r²SCAN_Å": 0.13, "masses_amu": {"Ga": 69.7, "Be": 9.0}, "1e20_per_cm3_as_percent_of_the_atoms": 0.069}, "series": ["Defects on Be's site in BeO, at a charge of −1, as scatterers of heat", "Ga on Be's site in BeO, at each charge, as a scatterer of heat", "Ga on Be's site in different crystals, at a charge of −1, as a scatterer of heat"], "method": {"programs": "VASP 6.6.1 for the forces, phono3py 4.13 for three-phonon scattering and the Boltzmann equation, FourPhonon 1.3 for four-phonon scattering, and our own scripts for the sum over the three lowest branches, isotope scattering (by Tamura's formula), relaxations, force constants and T-matrix", "steps": ["The defect's spin and starting structure were taken from a separate search of ours in VASP, among several structures. By that search's energies in r²SCAN, set against HSE06's band edges, this is its stable charge for Fermi levels from 7.08 to 8.83 eV above the valence-band top, in a gap of 9.56 eV.", "It was relaxed in r²SCAN in supercells of 72 and 192 sites, and from r²SCAN's structure in HSE06 and in PBEsol in 72, each at that method's own lattice constants, in a uniform background charge. Since one k-point can distort a defect in the small supercell, r²SCAN relaxed it there with 3 symmetric ones, and the force that one alone then leaves was taken out of the other two methods' relaxations. Its distances and stretching constants are given for the large supercell in r²SCAN, and for the small one in the other two.", "In each of those, force constants were calculated for the guest and its first neighbours, and for any far-moved or spin-bearing atoms and their neighbours, by moves of ±0.02 Å, with symmetry used for equivalent atoms. In r²SCAN's small supercell that was done for the nearest 19 atoms, out to about the second neighbours, and every method takes the outer ones' part from there. HSE06 and PBEsol take the change from the small supercell to the large one from r²SCAN. Further out, to about 7 Å, the change in the force constants comes from the defect's strain and the pure crystal's third-order constants.", "Each phonon's rate of scattering is the T-matrix's, which holds to all orders for one defect in an endless crystal (after Mingo and others, 2010). It's averaged over the defect's orientations, multiplied by the concentration, and added to the phonon's other rates. A rate that is given for a frequency is a weighted mean over the phonons within about 12% of it, each scaled to it as the fourth power (or within about 20% and as the square, for the pure crystal's). So near a sharp resonance it can be far from the rate at that very frequency. Mass and bonds interfere, so their separate parts don't add up to the whole. A resonance here is a frequency at which one scattering channel's phase shift rises through an odd multiple of π/2, where that channel scatters as strongly as it can. It may be sharp or very broad, and is counted only if the shift goes on by at least 0.1π before it falls back. The shifts are found with the crystal's spectrum smoothed over about 0.2% of its highest frequency, so a resonance that needs a sharper feature of that spectrum, such as a flat band's edge, isn't counted. In 200 tests on coarser grids of frequencies and wavevectors, 96% gave the same result within 3%. In the others the lowest resonance moved by up to 60%, or was found on only one grid.", "The pure crystal was relaxed in each method, at 0 K and with no thermal expansion. HSE06's was relaxed in r²SCAN with the hybrid's change in the forces and stress added, as found in a supercell of 72 atoms.", "Its harmonic force constants come from moving each atom by ±0.02 Å, in r²SCAN in a supercell of 192 atoms. HSE06's and PBEsol's are those, plus the method's own difference from r²SCAN in 72 atoms. Each supercell has one k-point, away from Γ, and a cutoff of 420 eV. The dipoles' long-range part has VASP's Born charges in PBEsol, and the electronic permittivity in r²SCAN from our DFT code. It's multiplied by 0.97 in HSE06 and 0.87 in PBEsol, as fitted to their distant force constants.", "Its third- and fourth-order constants were fitted to the forces in small, randomly shaken supercells, in r²SCAN and in PBEsol. HSE06 has no fit of its own. It takes r²SCAN's, with the third order multiplied by 1.06, the ratio of the two methods' cubic forces in one shaken supercell.", "The conductivity is the lattice's alone, with three-phonon, four-phonon and natural isotope scattering, and is a mean over directions unless one is named. Relaxation times were summed over a mesh of 10,625 wavevectors, except in the three lowest branches, which our own script summed over 6,000 distinct ones that crowd towards Γ. There the three- and four-phonon rates are interpolated, with the three-phonon ones near Γ calculated on meshes two and four times as fine. For longer waves than were calculated, both are taken to fall as the square of the frequency. What the full solution of the Boltzmann equation adds to the relaxation times' result was taken from a mesh of 2,025 wavevectors, and the tunnelling between branches was added."], "known_error": "This method missed our pass mark against measurements at 300 K. For 11 impurities that give few free carriers, r²SCAN's added thermal resistivity is typically off by a factor of 1.6, either way, where the mark was 1.5. The worst three are off by 2.5 to 3, and the conductivity itself typically by 22%. Of 21 pairs of their samples that differ clearly, 15 are in the right order. A twelfth impurity gave no result. No oxide is in that check. It's much worse for dopants that give free carriers. For five in Si, 3C-SiC and GaN, the measured added resistivity is typically four times r²SCAN's, and can be far more, probably because the carriers' own scattering is left out. So these values aren't those of a crystal with that many free carriers. The change in the force constants is cut off beyond the nearest atoms, in every method alike. Against r²SCAN's own forces for a frozen sound wave, on ten dopants, that put the bonds' part of the scattering off by about 10% in the middle of the acoustic band, and by a typical factor of 1.5 (2.7 at worst) at the lowest frequencies tested, either way. Against published calculations of 12 defects, r²SCAN's added resistivity is within 40% for nine. For three shallow dopants it's about two to four times smaller than theirs, which we haven't explained."}, "results": {"r²SCAN": {"mean_conductivity_at_300_K_without_free_carriers_W_per_m_K": {"pure": 348, "1e17 per cm³": 347, "1e18 per cm³": 335, "1e19 per cm³": 266, "1e20 per cm³": 103, "1e21 per cm³": 22.8}, "defects_per_cm3_that_lower_it_by": {"a tenth": 3.2e+18, "half": 3.7e+19}, "with_1e20_defects_per_cm3": {"fall_at_300_K_percent": 70, "added_thermal_resistivity_at_300_K_m_K_per_kW": 6.9, "conductivity_at_300_K_with_part_of_the_scattering_W_per_m_K": {"the change of mass alone": 185, "the change of the bonds alone": 120}, "other_conductivities_W_per_m_K": {"across c, at 300 K": {"pure": 346, "with_defects": 99.6}, "along c, at 300 K": {"pure": 353, "with_defects": 109}, "at 200 K": {"pure": 692, "with_defects": 117}, "at 400 K": {"pure": 228, "with_defects": 91.9}, "at 600 K": {"pure": 131, "with_defects": 72.3}, "with boundaries that limit free paths to 20 nm, at 300 K": {"pure": 55.0, "with_defects": 36.6}, "with boundaries that limit free paths to 100 nm, at 300 K": {"pure": 155, "with_defects": 65.7}, "with boundaries that limit free paths to 1000 nm, at 300 K": {"pure": 291, "with_defects": 87.6}}, "below_which_half_of_the_heat_is_carried_by_relaxation_times_at_300_K": {"frequency_THz": {"pure": 11}, "free_path_nm": {"pure": 87}}, "mean_scattering_rates_of_phonons_at_300_K_per_ns": {"3 THz": {"by_the_defects": 310, "by_their_mass_alone": 3.8, "by_their_bonds_alone": 6.9, "in_the_pure_crystal": 11}, "4 THz": {"by_the_defects": 110, "by_their_mass_alone": 22, "by_their_bonds_alone": 53, "in_the_pure_crystal": 22}, "6 THz": {"by_the_defects": 120, "by_their_mass_alone": 390, "by_their_bonds_alone": 210, "in_the_pure_crystal": 56}, "8 THz": {"by_the_defects": 200, "by_their_mass_alone": 100, "by_their_bonds_alone": 170, "in_the_pure_crystal": 85}, "12 THz": {"by_the_defects": 190, "by_their_mass_alone": 51, "by_their_bonds_alone": 170, "in_the_pure_crystal": 73}, "16 THz": {"by_the_defects": 200, "by_their_mass_alone": 64, "by_their_bonds_alone": 210, "in_the_pure_crystal": 89}}}, "lowest_resonance": {"frequency_THz": 3.2}, "the_guest's_neighbours": [{"to": "3 O", "distance_Å": 2.02, "stretching_constant_eV_per_Å2": 7.1}, {"to": "1 O", "distance_Å": 2.32, "stretching_constant_eV_per_Å2": 2.7}], "Be's_neighbours_in_the_pure_crystal": [{"to": "3 O", "distance_Å": 1.64, "stretching_constant_eV_per_Å2": 5.0}, {"to": "1 O", "distance_Å": 1.65, "stretching_constant_eV_per_Å2": 4.6}], "principal_stiffnesses_against_moving_that_atom_alone_eV_per_Å2": {"Ga": [12.4, 12.4, 14.6], "Be in the pure crystal": [15.8, 16.9, 16.9]}}, "HSE06": {"mean_conductivity_at_300_K_without_free_carriers_W_per_m_K": {"pure": 377, "1e17 per cm³": 376, "1e18 per cm³": 363, "1e19 per cm³": 286, "1e20 per cm³": 110, "1e21 per cm³": 24.8}, "defects_per_cm3_that_lower_it_by": {"a tenth": 3.2e+18, "half": 3.6e+19}, "with_1e20_defects_per_cm3": {"fall_at_300_K_percent": 71, "added_thermal_resistivity_at_300_K_m_K_per_kW": 6.5, "conductivity_at_300_K_with_part_of_the_scattering_W_per_m_K": {"the change of mass alone": 194, "the change of the bonds alone": 128}, "other_conductivities_W_per_m_K": {"across c, at 300 K": {"pure": 374, "with_defects": 106}, "along c, at 300 K": {"pure": 385, "with_defects": 117}, "at 200 K": {"pure": 749, "with_defects": 125}, "at 400 K": {"pure": 249, "with_defects": 98.5}, "at 600 K": {"pure": 146, "with_defects": 78.7}, "with boundaries that limit free paths to 20 nm, at 300 K": {"pure": 56.8, "with_defects": 37.8}, "with boundaries that limit free paths to 100 nm, at 300 K": {"pure": 162, "with_defects": 68.3}, "with boundaries that limit free paths to 1000 nm, at 300 K": {"pure": 312, "with_defects": 91.6}}, "below_which_half_of_the_heat_is_carried_by_relaxation_times_at_300_K": {"frequency_THz": {"pure": 11}, "free_path_nm": {"pure": 92}}, "mean_scattering_rates_of_phonons_at_300_K_per_ns": {"3 THz": {"by_the_defects": 290, "by_their_mass_alone": 3.6, "by_their_bonds_alone": 6.4, "in_the_pure_crystal": 12}, "4 THz": {"by_the_defects": 100, "by_their_mass_alone": 21, "by_their_bonds_alone": 48, "in_the_pure_crystal": 22}, "6 THz": {"by_the_defects": 120, "by_their_mass_alone": 380, "by_their_bonds_alone": 200, "in_the_pure_crystal": 51}, "8 THz": {"by_the_defects": 200, "by_their_mass_alone": 110, "by_their_bonds_alone": 170, "in_the_pure_crystal": 75}, "12 THz": {"by_the_defects": 190, "by_their_mass_alone": 51, "by_their_bonds_alone": 170, "in_the_pure_crystal": 73}, "16 THz": {"by_the_defects": 200, "by_their_mass_alone": 73, "by_their_bonds_alone": 210, "in_the_pure_crystal": 85}}}, "lowest_resonance": {"frequency_THz": 3.3}, "the_guest's_neighbours": [{"to": "3 O"}, {"to": "1 O", "distance_Å": 2.33, "stretching_constant_eV_per_Å2": 2.8}], "Be's_neighbours_in_the_pure_crystal": [{"to": "3 O", "distance_Å": 1.64, "stretching_constant_eV_per_Å2": 5.5}, {"to": "1 O", "distance_Å": 1.65, "stretching_constant_eV_per_Å2": 5.1}], "principal_stiffnesses_against_moving_that_atom_alone_eV_per_Å2": {"Ga": [12.3, 12.3, 14.7], "Be in the pure crystal": [16.7, 17.8, 17.8]}}, "PBEsol": {"mean_conductivity_at_300_K_without_free_carriers_W_per_m_K": {"pure": 366, "1e17 per cm³": 365, "1e18 per cm³": 353, "1e19 per cm³": 281, "1e20 per cm³": 111, "1e21 per cm³": 25.4}, "defects_per_cm3_that_lower_it_by": {"a tenth": 3.3e+18, "half": 3.8e+19}, "with_1e20_defects_per_cm3": {"fall_at_300_K_percent": 70, "added_thermal_resistivity_at_300_K_m_K_per_kW": 6.3, "conductivity_at_300_K_with_part_of_the_scattering_W_per_m_K": {"the change of mass alone": 188, "the change of the bonds alone": 129}, "other_conductivities_W_per_m_K": {"across c, at 300 K": {"pure": 362, "with_defects": 107}, "along c, at 300 K": {"pure": 376, "with_defects": 119}, "at 200 K": {"pure": 738, "with_defects": 128}, "at 400 K": {"pure": 241, "with_defects": 98.8}, "at 600 K": {"pure": 140, "with_defects": 77.6}, "with boundaries that limit free paths to 20 nm, at 300 K": {"pure": 55.7, "with_defects": 37.6}, "with boundaries that limit free paths to 100 nm, at 300 K": {"pure": 158, "with_defects": 68.2}, "with boundaries that limit free paths to 1000 nm, at 300 K": {"pure": 301, "with_defects": 91.6}}, "below_which_half_of_the_heat_is_carried_by_relaxation_times_at_300_K": {"frequency_THz": {"pure": 10}, "free_path_nm": {"pure": 91}}, "mean_scattering_rates_of_phonons_at_300_K_per_ns": {"3 THz": {"by_the_defects": 530, "by_their_mass_alone": 4.3, "by_their_bonds_alone": 8.3, "in_the_pure_crystal": 12}, "4 THz": {"by_the_defects": 97, "by_their_mass_alone": 26, "by_their_bonds_alone": 77, "in_the_pure_crystal": 22}, "6 THz": {"by_the_defects": 110, "by_their_mass_alone": 360, "by_their_bonds_alone": 180, "in_the_pure_crystal": 49}, "8 THz": {"by_the_defects": 190, "by_their_mass_alone": 92, "by_their_bonds_alone": 160, "in_the_pure_crystal": 70}, "12 THz": {"by_the_defects": 190, "by_their_mass_alone": 56, "by_their_bonds_alone": 160, "in_the_pure_crystal": 74}, "16 THz": {"by_the_defects": 180, "by_their_mass_alone": 74, "by_their_bonds_alone": 190, "in_the_pure_crystal": 94}}}, "lowest_resonance": {"frequency_THz": 3.1}, "the_guest's_neighbours": [{"to": "3 O"}, {"to": "1 O", "distance_Å": 2.31, "stretching_constant_eV_per_Å2": 2.8}], "Be's_neighbours_in_the_pure_crystal": [{"to": "3 O", "distance_Å": 1.65, "stretching_constant_eV_per_Å2": 5.6}, {"to": "1 O", "distance_Å": 1.65, "stretching_constant_eV_per_Å2": 5.1}], "principal_stiffnesses_against_moving_that_atom_alone_eV_per_Å2": {"Ga": [11.2, 11.2, 13.5], "Be in the pure crystal": [16.0, 17.0, 17.0]}}}, "structure": {"host": {"cell_in_Å": {"r²SCAN": {"a": 2.693, "c": 4.374}, "HSE06": {"a": 2.684, "c": 4.36}, "PBEsol": {"a": 2.694, "c": 4.376}}, "sites_in_r²SCAN": [["Be", "2b", 0.3333, 0.6667, 0.0001], ["O", "2b", 0.3333, 0.6667, 0.3779]], "starting_structure": "a measured one from the Crystallography Open Database"}, "the_guest's_place_in_r²SCAN_as_fractions_of_the_cell": [0.334, 0.667, 0.029], "nearby_atoms_in_r²SCAN_in_Å_from_the_guest_with_x_along_a_and_y_in_the_plane_of_a_and_b": [["Ga", 0.0, 0.0, 0.0], ["O", 1.59, -0.92, -0.84], ["O", 0.0, 1.83, -0.84], ["O", -1.59, -0.92, -0.84], ["O", 0.0, 0.0, 2.32], ["Be", 1.37, -0.79, 2.18], ["Be", 0.0, 1.58, 2.18], ["Be", -1.37, -0.79, 2.18], ["Be", -1.35, 2.37, -0.14], ["Be", 1.38, -2.35, -0.14], ["Be", 2.72, -0.02, -0.14], ["Be", 1.34, 2.37, -0.14], ["Be", -2.72, -0.02, -0.14], ["Be", -1.38, -2.35, -0.14], ["O", 0.0, 0.0, -2.85], ["Be", 1.39, -0.8, -2.39], ["Be", 0.0, 1.61, -2.39], ["Be", -1.39, -0.8, -2.39]]}, "notes": {"on all the methods": ["These values are for this defect alone, spread at random, with no clusters or precipitates. The higher concentrations may be far more than the crystal can dissolve.", "A charged defect comes with free carriers or with other defects that balance its charge, and their own scattering is left out, as is any heat that carriers conduct. For a shallow dopant, the free carriers can scatter more than the dopant does.", "The charge's pull on the ions is included only within the supercell. In 16 tests in r²SCAN, carrying it on to 11 Å by Coulomb's law typically raised the added resistivity by about 10% (from −4 to +21%), so it's probably a little low here, unless other charges screen that pull. The rates at the lowest frequencies typically rose by half, and at most nearly threefold, while some others fell. In 56 more tests it moved the lowest resonance by over 10% in about a tenth, and at most by a factor of two.", "Spin–orbit coupling is left out.", "In r²SCAN, the added resistivity at 1e20 per cm³ changes by 1.2% without the finest mesh of wavevectors, by relaxation times, and by 2% if the second neighbours' own force constants come from the strain alone.", "The pure crystal's own force constants and scattering rates were calculated once beforehand, in 112 core-hours, which the runs below leave out.", "VASP prints its BRMIX warning once in a charged cell's first, rough run, since that starts from neutral atoms' density. That one is harmless."]}, "run_times": ["r²SCAN relaxation in VASP (72 atoms): 1,020 s on 32 vCPUs (AMD EPYC).", "r²SCAN relaxation in VASP, 3 runs (72 to 192 atoms): 148 to 1,537 s each on 16 vCPUs (AMD EPYC).", "r²SCAN force constants in VASP, 4 runs (72 to 192 atoms): 1,006 to 2,117 s each on 16 vCPUs (AMD EPYC, Intel Xeon).", "the change in the force constants, and the supercell's stability, 4 runs: 2 to 3 s each on 4 vCPUs (AMD EPYC).", "the T-matrix, and the Boltzmann equation in phono3py, 3 runs: 234 to 355 s each on 16 vCPUs (Intel Xeon).", "the scattering's phase shifts, for any resonances, 3 runs: 64 to 102 s each on 16 vCPUs (AMD EPYC, Intel Xeon).", "HSE06 relaxation in VASP (72 atoms): 374 s on 16 vCPUs (AMD EPYC).", "HSE06 force constants in VASP (72 atoms): 1,961 s on 16 vCPUs (AMD EPYC).", "PBEsol relaxation in VASP (72 atoms): 74 s on 16 vCPUs (AMD EPYC).", "PBEsol force constants in VASP (72 atoms): 413 s on 16 vCPUs (AMD EPYC)."]}